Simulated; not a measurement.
{"material": "amorphous Ba₀.₅Si₀.₅O₁.₂₉N₀.₁₄ on GaN", "family": "amorphous insulators on GaN and silicon carbide", "design": {"channel": "GaN", "host": "Ba", "guest": "Si", "share": 0.5, "nitrogen": 0.1}, "what": "one cell of amorphous Ba₀.₅Si₀.₅O₁.₂₉N₀.₁₄", "formula": "Ba21N6O54Si21", "method": "Quenched from the melt with the learned potential PET-MAD, which also gave the vibrations, and relaxed with its cell in r²SCAN (our DFT code). The gap with vibrations is from one snapshot, so its difference from the gap at rest is noisy. A gap is at Γ. It passes over one filled level for every 20 anions, and up to as many empty ones that are spread over fewer than ten atoms. The optical permittivity is from r²SCAN in VASP.", "check_against_measurements": {"summary": "Barriers for holes were compared with 18 photoemission values from three groups, mostly of simple oxides on GaN. A change of insulator within one group's values was 0.63 eV off, against 1.03 eV for predicting no change, but among the metal oxides alone it was hardly better than predicting no change. Barriers for electrons failed the same check (1.6 eV off, no better than no change), and oxynitrides, the interface's own dipole and the other properties are unchecked.", "properties": {"barrier for holes": {"bar": "missed, with an error in a change of 0.63 eV, where 0.5 was allowed and predicting no change gives 1.03", "least_change_taken_as_resolved": "0.65 eV"}}, "failed": {"barrier for electrons": "an error in a change of 1.63 eV, against a bar of 0.50 and 1.60 for predicting no change"}}, "known_limit": "Against 12 measured cases on GaN and SiC, ten of this method's conduction edges were within about 0.8 eV, as often high as low. MgO's was about 3 eV too low, and that of an oxide of Al and Ti 1.5 eV too high. So a change in the barrier for electrons between insulators was no better than predicting none.", "caveats": ["By our own rule, a cell is partly crystallised if its cations' strongest Bragg peak is over half a perfect crystal's. Glassy ones have 0.15 to 0.4 of it, and some lie between.", "The hybrid's gaps of these glasses can miss those of real films by about 2 eV either way. Silica's is 9.9 eV against a measured 8.9 (Afanas'ev and Stesmans, 2000), and MgO's barriers on GaN are 2.3 eV for holes and 0.1 for electrons, against a measured 1.2 and 2.8 (Supardan and colleagues, 2019)."], "quench_ps": 13.8, "partly_crystallised": false, "density_g_cm3": 4.128, "optical_permittivity_zz": 2.842, "gap_ev": {"r2scan": 3.947, "hse06": 4.867, "dielectric_dependent_pbe0": 6.487, "dielectric_dependent_pbe0_with_vibrations": 6.313}, "cations": {"Ba": {"anions_around": 6.19, "median_bond_angstrom": 2.751}, "Si": {"anions_around": 4.0, "median_bond_angstrom": 1.646}}, "largest_force_left_ev_angstrom": 0.038, "structure_from_learned_potential": {"lattice_angstrom": [[12.168, 0.0, 0.0], [0.0, 12.168, 0.0], [0.0, 0.0, 12.168]], "sites_fractional": [["O", 0.4374, 0.705, 0.2163], ["Ba", 0.0275, 0.7578, 0.3921], ["Ba", 0.5929, 0.2074, 0.9557], ["O", 0.8283, 0.6503, 0.4404], ["Ba", 0.9091, 0.6859, 0.8482], ["O", 0.1392, 0.5956, 0.4975], ["O", 0.1484, 0.2701, 0.6381], ["Ba", 0.1875, 0.6822, 0.1357], ["O", 0.9784, 0.7201, 0.1913], ["O", 0.6901, 0.4843, 0.4017], ["Ba", 0.9256, 0.3465, 0.1165], ["O", 0.5233, 0.8083, 0.0439], ["O", 0.8238, 0.2586, 0.9375], ["O", 0.9339, 0.9261, 0.7213], ["Si", 0.2558, 0.6595, 0.4882], ["Ba", 0.7537, 0.8441, 0.5681], ["O", 0.3207, 0.2613, 0.8613], ["N", 0.6769, 0.4073, 0.1976], ["Ba", 0.3092, 0.48, 0.9317], ["O", 0.2787, 0.7564, 0.5823], ["O", 0.9141, 0.0788, 0.8576], ["Ba", 0.8038, 0.0571, 0.2474], ["O", 0.0993, 0.3966, 0.9871], ["Si", 0.1475, 0.9947, 0.4866], ["N", 0.7619, 0.057, 0.6862], ["O", 0.6396, 0.2446, 0.7548], ["O", 0.3159, 0.4239, 0.2393], ["O", 0.4759, 0.3737, 0.0977], ["O", 0.6928, 0.9964, 0.422], ["O", 0.7503, 0.0668, 0.014], ["Si", 0.913, 0.8264, 0.1396], ["Si", 0.6025, 0.5616, 0.9316], ["Si", 0.3103, 0.1836, 0.9703], ["N", 0.5656, 0.5851, 0.0707], ["O", 0.7844, 0.2882, 0.3608], ["O", 0.9902, 0.4717, 0.8086], ["O", 0.7821, 0.8178, 0.166], ["Si", 0.7271, 0.5805, 0.4953], ["O", 0.228, 0.8859, 0.1113], ["Ba", 0.0788, 0.2507, 0.8425], ["Si", 0.37, 0.3265, 0.1706], ["O", 0.3751, 0.2658, 0.4638], ["O", 0.6184, 0.6572, 0.5072], ["O", 0.9663, 0.2079, 0.2912], ["O", 0.1176, 0.606, 0.9321], ["Si", 0.2679, 0.8705, 0.6586], ["Ba", 0.9763, 0.5146, 0.5901], ["O", 0.7637, 0.5258, 0.6105], ["Si", 0.0356, 0.8562, 0.6616], ["Si", 0.5141, 0.9295, 0.6903], ["Ba", 0.8051, 0.6039, 0.2185], ["O", 0.4094, 0.2253, 0.2497], ["Si", 0.6484, 0.131, 0.6895], ["Si", 0.857, 0.1342, 0.9698], ["N", 0.3869, 0.8909, 0.7246], ["Ba", 0.7005, 0.8611, 0.9624], ["O", 0.705, 0.6298, 0.8858], ["O", 0.5998, 0.1506, 0.5633], ["Si", 0.6829, 0.3691, 0.3306], ["Si", 0.0481, 0.2107, 0.5717], ["O", 0.9231, 0.5298, 0.0054], ["N", 0.9749, 0.3021, 0.502], ["O", 0.5267, 0.9501, 0.5531], ["O", 0.9754, 0.7406, 0.6377], ["Si", 0.8892, 0.0549, 0.7259], ["Ba", 0.7699, 0.4061, 0.7912], ["O", 0.9583, 0.1349, 0.0551], ["O", 0.1996, 0.1101, 0.9622], ["Ba", 0.2, 0.3911, 0.4241], ["O", 0.4988, 0.0963, 0.3877], ["Ba", 0.3615, 0.9025, 0.9511], ["Ba", 0.119, 0.0798, 0.1935], ["Si", 0.5872, 0.047, 0.4783], ["Ba", 0.0791, 0.9418, 0.9388], ["Ba", 0.3504, 0.1746, 0.6564], ["Ba", 0.4836, 0.6618, 0.6711], ["O", 0.2548, 0.7166, 0.3677], ["O", 0.352, 0.569, 0.5086], ["O", 0.2918, 0.2705, 0.0778], ["Si", 0.0346, 0.5014, 0.9359], ["Ba", 0.4764, 0.5561, 0.3492], ["O", 0.6418, 0.4302, 0.972], ["O", 0.5446, 0.0525, 0.744], ["Si", 0.4707, 0.6938, 0.0884], ["O", 0.9651, 0.9351, 0.1976], ["N", 0.1516, 0.868, 0.7349], ["O", 0.6055, 0.8396, 0.7244], ["O", 0.9505, 0.4263, 0.3193], ["Ba", 0.3573, 0.8882, 0.2886], ["O", 0.5675, 0.3102, 0.3691], ["O", 0.4159, 0.1075, 0.9932], ["O", 0.0476, 0.9184, 0.5385], ["O", 0.1114, 0.1222, 0.4898], ["Si", 0.462, 0.2268, 0.3741], ["O", 0.255, 0.9766, 0.5671], ["O", 0.9796, 0.1362, 0.6653], ["Si", 0.5917, 0.4472, 0.1], ["Si", 0.9242, 0.3062, 0.3729], ["O", 0.9217, 0.826, 0.0042], ["O", 0.5041, 0.5455, 0.8458], ["O", 0.3619, 0.6678, 0.0147], ["O", 0.17, 0.9564, 0.3644]]}, "structure_after_r2scan": {"lattice_angstrom": [[12.066, -0.197, -0.315], [-0.197, 12.128, -0.079], [-0.315, -0.079, 12.165]], "sites_fractional": [["O", 0.5019, 0.72, 0.2315], ["Ba", 0.0188, 0.7575, 0.3935], ["Ba", 0.5919, 0.2055, 0.9441], ["O", 0.8225, 0.6519, 0.4445], ["Ba", 0.8842, 0.6912, 0.8327], ["O", 0.1348, 0.6007, 0.4802], ["O", 0.1657, 0.2713, 0.6464], ["Ba", 0.1439, 0.6881, 0.1261], ["O", 0.9301, 0.7183, 0.1977], ["O", 0.6834, 0.4755, 0.4197], ["Ba", 0.9211, 0.3763, 0.121], ["O", 0.5094, 0.7947, 0.0254], ["O", 0.8252, 0.2687, 0.9447], ["O", 0.9474, 0.9299, 0.7304], ["Si", 0.258, 0.6578, 0.4818], ["Ba", 0.7589, 0.8473, 0.5639], ["O", 0.3434, 0.2566, 0.8671], ["N", 0.6818, 0.4258, 0.2043], ["Ba", 0.3094, 0.4764, 0.9603], ["O", 0.273, 0.7631, 0.569], ["O", 0.9175, 0.093, 0.8581], ["Ba", 0.7988, 0.0622, 0.2406], ["O", 0.0982, 0.4214, 0.9909], ["Si", 0.1556, 0.995, 0.4927], ["N", 0.7729, 0.057, 0.676], ["O", 0.6504, 0.2437, 0.7486], ["O", 0.3162, 0.4099, 0.2346], ["O", 0.479, 0.3586, 0.1046], ["O", 0.6904, 0.9917, 0.4147], ["O", 0.7562, 0.0731, 0.0093], ["Si", 0.8908, 0.8313, 0.1364], ["Si", 0.5856, 0.5562, 0.9315], ["Si", 0.3191, 0.1709, 0.9656], ["N", 0.5537, 0.5789, 0.0692], ["O", 0.798, 0.3007, 0.3547], ["O", 0.0026, 0.4625, 0.7911], ["O", 0.7606, 0.8509, 0.1592], ["Si", 0.7233, 0.5824, 0.5035], ["O", 0.2137, 0.8844, 0.1105], ["Ba", 0.09, 0.2576, 0.8487], ["Si", 0.3691, 0.3115, 0.1701], ["O", 0.3893, 0.2674, 0.4609], ["O", 0.6145, 0.6575, 0.5023], ["O", 0.9682, 0.1959, 0.2974], ["O", 0.0951, 0.6292, 0.9215], ["Si", 0.2768, 0.8683, 0.6588], ["Ba", 0.979, 0.5136, 0.5839], ["O", 0.7659, 0.5441, 0.6244], ["Si", 0.044, 0.8585, 0.666], ["Si", 0.526, 0.9232, 0.6878], ["Ba", 0.7233, 0.6619, 0.2441], ["O", 0.3998, 0.2088, 0.2493], ["Si", 0.6596, 0.1294, 0.6839], ["Si", 0.8629, 0.1456, 0.9715], ["N", 0.4025, 0.8757, 0.7243], ["Ba", 0.6825, 0.8719, 0.9488], ["O", 0.6811, 0.629, 0.8792], ["O", 0.6047, 0.1457, 0.5577], ["Si", 0.688, 0.3717, 0.3317], ["Si", 0.0619, 0.2095, 0.5777], ["O", 0.9059, 0.5242, 0.9656], ["N", 0.9828, 0.296, 0.509], ["O", 0.5344, 0.9407, 0.5507], ["O", 0.9754, 0.7452, 0.6355], ["Si", 0.9003, 0.0579, 0.7266], ["Ba", 0.7758, 0.4131, 0.7995], ["O", 0.9695, 0.1487, 0.0564], ["O", 0.2066, 0.098, 0.9392], ["Ba", 0.2002, 0.3891, 0.4231], ["O", 0.4916, 0.0843, 0.3863], ["Ba", 0.3403, 0.8919, 0.9438], ["Ba", 0.1202, 0.0827, 0.2037], ["Si", 0.5878, 0.0392, 0.4741], ["Ba", 0.0631, 0.9437, 0.947], ["Ba", 0.3647, 0.185, 0.6567], ["Ba", 0.4923, 0.6559, 0.6765], ["O", 0.2777, 0.6999, 0.3574], ["O", 0.347, 0.5654, 0.5181], ["O", 0.2882, 0.2554, 0.0718], ["Si", 0.0286, 0.5104, 0.9178], ["Ba", 0.4603, 0.5534, 0.3514], ["O", 0.6317, 0.4279, 0.9728], ["O", 0.5586, 0.0486, 0.7411], ["Si", 0.4734, 0.6926, 0.1018], ["O", 0.9645, 0.9349, 0.1893], ["N", 0.1657, 0.8654, 0.7388], ["O", 0.6225, 0.8386, 0.7229], ["O", 0.9914, 0.4133, 0.3266], ["Ba", 0.3589, 0.8813, 0.2849], ["O", 0.5791, 0.291, 0.3531], ["O", 0.4213, 0.0933, 0.9972], ["O", 0.0519, 0.9226, 0.5441], ["O", 0.1237, 0.1236, 0.4934], ["Si", 0.4655, 0.2173, 0.3712], ["O", 0.2651, 0.9814, 0.5772], ["O", 0.997, 0.1341, 0.6709], ["Si", 0.5896, 0.4448, 0.1022], ["Si", 0.939, 0.2995, 0.3755], ["O", 0.8985, 0.8204, 0.0019], ["O", 0.4779, 0.5379, 0.8497], ["O", 0.3441, 0.6576, 0.0742], ["O", 0.174, 0.9499, 0.3723]]}, "run_times": ["r²SCAN and HSE06 on the channel's crystal in our DFT code (4 atoms): 11 s on 16 vCPUs (Intel Xeon).", "melt, quench and vibrations of the glass with PET-MAD, 6 runs (102 atoms): 1,307 to 1,697 s each on 4 vCPUs (AMD EPYC).", "r²SCAN relaxation of the glass in our DFT code, 6 runs (102 atoms): 195 to 742 s each on 16 vCPUs (Intel Xeon).", "levels of the glass in our DFT code, once with HSE06 and twice with dielectric-dependent PBE0, 6 runs (102 atoms): 338 to 494 s each on 16 vCPUs (Intel Xeon).", "melt and quench of the insulator on the channel with PET-MAD, 10 runs (288 atoms): 1,045 to 1,647 s each on 16 vCPUs (AMD EPYC).", "r²SCAN relaxation of the stack in our DFT code, 10 runs (378 atoms): 562 to 1,182 s each on 16 vCPUs (AMD EPYC, Intel Xeon)."]}